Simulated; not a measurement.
{"formula": "C16H11NO", "space_group": "P-1", "property": "electric field gradients and quadrupole couplings", "method": {"name": "r²SCAN+rVV10", "program": "dft", "known_error": "In our tests on 74 crystals, 83 quadrupole couplings of various elements lay typically 10% from the measured ones, and within 25% four times in five, though small ones can be far off."}, "notes": ["The gradients are for atoms at rest. Vzz is the tensor's principal value of largest size. A coupling is the size of eQVzz/h, for the isotope's tabulated quadrupole moment Q (Stone, IAEA, INDC(NDS)-0833, 2021). A site's number counts its element's sites in the structure's order.", "Our tests had no ²H, and no ¹⁴N in a molecule. Where water or a CH₃, NH₃ or NH₄ group turns, a measured coupling is an average, and can be far smaller.", "The remaining notes are on the crystal's structure and ground state.", "In a crystal of molecules, the gap in r²SCAN+rVV10 was typically 35 to 45% narrower than by G₀W₀ in our tests."], "caution": "Some of these results are doubtful; see the notes after them.", "structure": {"cell": {"a": 5.669, "b": 8.832, "c": 12.494, "alpha": 86.46, "beta": 79.1, "gamma": 77.16}, "sites": [["C", "2i", 0.0359, 0.0196, 0.2884], ["C", "2i", 0.0453, 0.0578, 0.794], ["C", "2i", 0.1258, 0.1231, 0.8575], ["C", "2i", 0.1804, 0.9371, 0.6169], ["C", "2i", 0.2101, 0.3121, 0.4472], ["C", "2i", 0.2176, 0.1946, 0.9274], ["C", "2i", 0.2385, 0.4655, 0.1227], ["C", "2i", 0.2573, 0.913, 0.3261], ["C", "2i", 0.2506, 0.3642, 0.5279], ["C", "2i", 0.2991, 0.2607, 0.9903], ["C", "2i", 0.3007, 0.4247, 0.6155], ["C", "2i", 0.3265, 0.5281, 0.2015], ["C", "2i", 0.3512, 0.481, 0.6926], ["C", "2i", 0.3852, 0.3349, 0.0665], ["C", "2i", 0.38, 0.7234, 0.9077], ["C", "2i", 0.439, 0.54, 0.7764], ["H", "2i", 0.0216, 0.7755, 0.7857], ["H", "2i", 0.0569, 0.515, 0.1053], ["H", "2i", 0.1224, 0.878, 0.5555], ["H", "2i", 0.1753, 0.2676, 0.3746], ["H", "2i", 0.2066, 0.8098, 0.3682], ["H", "2i", 0.2158, 0.6275, 0.247], ["H", "2i", 0.2409, 0.0404, 0.5798], ["H", "2i", 0.3243, 0.9757, 0.3824], ["H", "2i", 0.2603, 0.8236, 0.9498], ["H", "2i", 0.3345, 0.8588, 0.6455], ["H", "2i", 0.4046, 0.8781, 0.2568], ["O", "2i", 0.1165, 0.156, 0.2434], ["N", "2i", 0.2943, 0.6638, 0.8322]], "relaxed_in": "r²SCAN+rVV10", "starting_structure": "a measured one from the Crystallography Open Database"}, "values": {"sites": {"C1": {"Vzz_1e21_V_per_m2": 2.81, "asymmetry": 0.67}, "C2": {"Vzz_1e21_V_per_m2": -2.83, "asymmetry": 0.11}, "C3": {"Vzz_1e21_V_per_m2": -1.33, "asymmetry": 0.52}, "C4": {"Vzz_1e21_V_per_m2": 0.94, "asymmetry": 0.11}, "C5": {"Vzz_1e21_V_per_m2": -3.12, "asymmetry": 0.09}, "C6": {"Vzz_1e21_V_per_m2": -1.56, "asymmetry": 0.01}, "C7": {"Vzz_1e21_V_per_m2": 3.56, "asymmetry": 0.17}, "C8": {"Vzz_1e21_V_per_m2": 0.98, "asymmetry": 0.31}, "C9": {"Vzz_1e21_V_per_m2": -1.68, "asymmetry": 0.11}, "C10": {"Vzz_1e21_V_per_m2": -2.15, "asymmetry": 0.19}, "C11": {"Vzz_1e21_V_per_m2": -1.73, "asymmetry": 0.13}, "C12": {"Vzz_1e21_V_per_m2": 3.01, "asymmetry": 0.22}, "C13": {"Vzz_1e21_V_per_m2": -2.18, "asymmetry": 0.05}, "C14": {"Vzz_1e21_V_per_m2": 1.97, "asymmetry": 0.9}, "C15": {"Vzz_1e21_V_per_m2": 3.11, "asymmetry": 0.59}, "C16": {"Vzz_1e21_V_per_m2": 1.78, "asymmetry": 0.95}, "H1": {"Vzz_1e21_V_per_m2": 2.98, "asymmetry": 0.18, "isotope": "2H", "quadrupole_coupling_size_MHz": 0.206, "highest_NQR_line_MHz": 0.164}, "H2": {"Vzz_1e21_V_per_m2": 2.83, "asymmetry": 0.05, "isotope": "2H", "quadrupole_coupling_size_MHz": 0.196, "highest_NQR_line_MHz": 0.15}, "H3": {"Vzz_1e21_V_per_m2": 2.82, "asymmetry": 0.04, "isotope": "2H", "quadrupole_coupling_size_MHz": 0.195, "highest_NQR_line_MHz": 0.148}, "H4": {"Vzz_1e21_V_per_m2": 2.72, "asymmetry": 0.01, "isotope": "2H", "quadrupole_coupling_size_MHz": 0.188, "highest_NQR_line_MHz": 0.142}, "H5": {"Vzz_1e21_V_per_m2": 2.8, "asymmetry": 0.02, "isotope": "2H", "quadrupole_coupling_size_MHz": 0.193, "highest_NQR_line_MHz": 0.146}, "H6": {"Vzz_1e21_V_per_m2": 2.89, "asymmetry": 0.06, "isotope": "2H", "quadrupole_coupling_size_MHz": 0.199, "highest_NQR_line_MHz": 0.153}, "H7": {"Vzz_1e21_V_per_m2": 2.76, "asymmetry": 0.03, "isotope": "2H", "quadrupole_coupling_size_MHz": 0.191, "highest_NQR_line_MHz": 0.145}, "H8": {"Vzz_1e21_V_per_m2": 2.81, "asymmetry": 0.03, "isotope": "2H", "quadrupole_coupling_size_MHz": 0.194, "highest_NQR_line_MHz": 0.147}, "H9": {"Vzz_1e21_V_per_m2": 2.77, "asymmetry": 0.07, "isotope": "2H", "quadrupole_coupling_size_MHz": 0.192, "highest_NQR_line_MHz": 0.147}, "H10": {"Vzz_1e21_V_per_m2": 2.8, "asymmetry": 0.03, "isotope": "2H", "quadrupole_coupling_size_MHz": 0.194, "highest_NQR_line_MHz": 0.147}, "H11": {"Vzz_1e21_V_per_m2": 2.8, "asymmetry": 0.03, "isotope": "2H", "quadrupole_coupling_size_MHz": 0.194, "highest_NQR_line_MHz": 0.147}, "O": {"Vzz_1e21_V_per_m2": 16.1, "asymmetry": 1.0, "isotope": "17O", "quadrupole_coupling_size_MHz": 9.96, "highest_NQR_line_MHz": 2.64}, "N": {"Vzz_1e21_V_per_m2": -8.78, "asymmetry": 0.18, "Vzz_axis": "at 57° to its shortest bond (to C)", "isotope": "14N", "quadrupole_coupling_size_MHz": 4.34, "highest_NQR_line_MHz": 3.44}}}, "ground_state": {"method": "r²SCAN+rVV10", "program": "dft", "energy_above_hull_meV_per_atom": 438, "magnetic_order": "none"}, "notes_on_the_results": {"notes": ["By Löwdin's projections, N's p orbital along the axis of Vzz holds 1.57 electrons, and the two across it 1.16 each on average. These counts move charge from anions to cations, so they compare only between sites with like neighbours, and to about 0.03 electron. In our tests such counts followed large changes of a gradient, but not always those of about 10%.", "Where the asymmetry is near 1, Vzz's sign and axis say little.", "The remaining notes are on the crystal's structure and ground state.", "Its volume ends 5% smaller than in the measured structure from which it began. The calculation leaves out thermal and zero-point expansion."]}, "run_times": {"this_property": ["r²SCAN+rVV10 single point with electric field gradients (58 atoms, 72 k-points): 30 s on 16 vCPUs (Intel Xeon).", "r²SCAN+rVV10 single point (58 atoms, 72 k-points): 43 s on 16 vCPUs (Intel Xeon).", "Together these used 19 vCPU-minutes."]}}